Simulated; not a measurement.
{"formula": "Tl2Pt5S6", "space_group": "P2_1/c", "property": "relaxed structure and formation energy", "method": {"name": "r²SCAN", "program": "our DFT code", "known_error": "On compounds other than oxides and halides in our tests, it missed measured formation enthalpies by 0.06 eV per atom and volumes by 1.6% on average. Its competing phases and elements may have used any of our builds. Put on one zero, their energies agreed within 0.13 meV per atom in nine of ten, but about one magnetic run in fifty ended in another state."}, "notes": ["A learned potential took the relaxation's first steps, and DFT finished it. No distortion of lower symmetry was looked for, except any that an order of spins or orbitals brings, so the crystal may be unstable against one.", "The values with spin–orbit coupling rest on a further run, with no atom moved. All the others leave it out. In our tests on six compounds, our DFT code and VASP differed by 0.01 eV per atom on average in the coupling's effect on the formation energy.", "The hull is built from a list of measured and predicted phases of these elements, in the same method. Most of those were relaxed by a learned potential and then loosely by DFT, which in a few left the potential's cell as it was.", "In our tests the cohesive energies of 22 transition metals missed by 0.4 eV per atom on average, and a compound carries its elements' errors in proportion.", "Without spin–orbit coupling, which lowers free atoms of Tl, Pb, Bi and Po, the cohesive energy is too high.", "A label such as Pt1 counts that element's sites, in the structure's order.", "The formation energy is relative to hcp Tl, fcc Pt and orthorhombic S₈.", "Our list of phases has no other structure of this formula, so none was compared.", "With spin–orbit coupling a gap in r²SCAN is usually too narrow, so it needn't be nearer the real one than the gap without."], "caution": "Some of these results are doubtful; see the notes after them.", "structure": {"cell": {"a": 7.013, "b": 7.011, "c": 12.404, "beta": 116.4}, "sites": [["Tl", "4e", 0.3375, 0.2098, 0.4548], ["Pt", "2a", 0, 0, 0], ["Pt", "4e", 0.0007, 0.5731, 0.7674], ["Pt", "4e", 0.4997, 0.1868, 0.2551], ["S", "4e", 0.1545, 0.6572, 0.388], ["S", "4e", 0.2559, 0.0602, 0.6645], ["S", "4e", 0.2575, 0.5663, 0.6932]], "relaxed_in": "r²SCAN", "before_relaxation": {"source": "a calculated one from the Materials Project", "space_group": "P2_1/c", "cell": {"a": 7.011, "b": 7.014, "c": 12.402, "beta": 116.26}, "sites": [["Tl", "4e", 0.3373, 0.2118, 0.4541], ["Pt", "2a", 0, 0, 0], ["Pt", "4e", 0.0005, 0.5714, 0.7677], ["Pt", "4e", 0.4994, 0.1886, 0.2548], ["S", "4e", 0.154, 0.6585, 0.3879], ["S", "4e", 0.2564, 0.0581, 0.6641], ["S", "4e", 0.2576, 0.5648, 0.6932]]}}, "values": {"formation_energy_eV_per_atom": -0.545, "energy_above_hull_meV_per_atom": 0, "cohesive_energy_eV_per_atom": 4.41, "band_gap_eV": 1.17, "gap_is_direct": false, "least_direct_gap_eV": 1.31, "density_g_per_cm3": 9.58, "volume_Å3_per_atom": 21.01, "magnetic_order": "none", "formation_energy_with_spin_orbit_eV_per_atom": -0.504, "band_gap_with_spin_orbit_eV": 1.04, "least_direct_gap_with_spin_orbit_eV": 1.2, "dimensions_of_bonding": 3, "is_polar": false, "nearest_neighbours_Å": {"Pt–S": 2.3, "Tl–S": 3.09}, "neighbours": {"Tl": "3 S (1 at 3.09, 1 at 3.34 and 1 at 3.35 Å), 5 Pt at 3.12 to 3.45 Å and 1 Tl at 3.58 Å [1 more S at 3.60 Å]", "Pt1": "4 S (2 at 2.32 and 2 at 2.38 Å), 2 Tl at 3.35 Å and 2 Pt at 3.35 Å [PtS₄ square, angles 81 to 99°]", "Pt2 and Pt3": "4 S at 2.30 to 2.38 Å and 2 Tl at 3.12 to 3.45 Å [PtS₄ square, angles 80 to 98°]", "S1": "3 Pt (1 at 2.35 and 2 at 2.38 Å) and 2 Tl at 3.34 and 3.35 Å", "S2": "3 Pt (1 at 2.30, 1 at 2.33 and 1 at 2.37 Å) and 1 Tl at 3.09 Å", "S3": "4 Pt at 2.31 to 2.36 Å"}, "lowest_mixture_of_other_formulas": [{"formula": "TlPt2S3", "space_group": "P-3m1", "share_of_atoms": 0.692, "formation_energy_eV_per_atom": -0.549, "structure_is_from": "the Materials Project"}, {"formula": "PtS", "space_group": "P4_2/mmc", "share_of_atoms": 0.231, "formation_energy_eV_per_atom": -0.546, "structure_is_from": "the Materials Project"}, {"formula": "PtTl", "space_group": "P6_3/mmc", "share_of_atoms": 0.077, "formation_energy_eV_per_atom": -0.188, "structure_is_from": "OQMD"}], "energy_above_that_mixture_meV_per_atom": -25}, "notes_on_the_results": {"notes": ["Through its 3 S, Tl shares an edge with 1 Tl, and corners with 9 Pt. Through its 4 S, Pt1 shares edges with 2 Pt, and corners with 4 Tl and 6 Pt (Pt–S–Pt 108 to 125°). Through its 4 S, Pt2 shares an edge with 1 Pt, and corners with 5 Tl and 7 Pt (Pt–S–Pt 97 to 123°). Through its 4 S, Pt3 shares edges with 2 Pt, and corners with 2 Tl and 6 Pt (Pt–S–Pt 108 to 125°).", "The relaxed crystal is itself among the listed phases, one from the Materials Project, and the Materials Project or the COD lists a sample in its space group.", "No moments survive from a start with parallel spins.", "The band gap is indirect, from the zone-boundary point k = (0.5, 0, 0) to the zone-boundary point k = (0.5, 0.5, −0.5). The least direct gap lies at a point near k = (0.47, 0.44, −0.6). Here k is in the reciprocal axes of the conventional cell.", "Its band edges weren't searched for again with spin–orbit coupling, so its gap with that may be too wide.", "Without spin–orbit coupling, a narrow gap in r²SCAN of a compound of Sb, Te, Hg or Tl can be too wide as well as too narrow."]}, "run_times": {"relaxation_and_ground_state": ["Our DFT code, r²SCAN single point, 3 runs (26 atoms): from 24 s (18 k-points, spin-polarised) to 39 s (90 k-points) on 4 vCPUs (Intel Xeon), summing to 92 s.", "Our DFT code, r²SCAN relaxation (26 atoms, 18 k-points, 6 steps): 28 s on 4 vCPUs (Intel Xeon 6975P-C).", "Our DFT code, r²SCAN single point with band energies (26 atoms, 18 k-points, bands at 70 k-points): 3 s on one H100 GPU.", "Our DFT code, r²SCAN single point with band energies, 3 runs (26 atoms, 18 k-points): from 26 s (bands at 34 k-points) to 28 s (bands at 19 k-points) on 4 vCPUs, summing to 82 s.", "Our DFT code, r²SCAN+SOC single point with band energies (26 atoms, 12 k-points, bands at 16 k-points): 4 s on one H100 GPU.", "Together these used 13 vCPU-minutes and 7 s of an H100."]}}